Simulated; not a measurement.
{"formula": "Ti9Cr4Fe", "space_group": "P6_3/mmc", "property": "relaxed structure and formation energy", "method": {"name": "r²SCAN", "program": "dft", "known_error": "On magnetic metals in our tests, it missed measured formation enthalpies by 0.08 eV per atom and volumes by 2% on average. Its competing phases and elements may have used any of our builds. Put on one zero, their energies agreed within 0.13 meV per atom in nine of ten, but about one magnetic run in fifty ended in another state."}, "notes": ["A learned potential took the relaxation's first steps, and DFT finished it. No distortion of lower symmetry was looked for, except any that an order of spins or orbitals brings, so the crystal may be unstable against one.", "The hull is built from a list of measured and predicted phases of these elements, in the same method. Most of those were relaxed by a learned potential and then loosely by DFT, which in a few left the potential's cell as it was.", "In our tests the cohesive energies of 22 transition metals missed by 0.4 eV per atom on average, and a compound carries its elements' errors in proportion.", "The states at the Fermi level are averaged over about 0.1 eV.", "A label such as Ti1 counts that element's sites, in the structure's order.", "Our list of phases has no other structure of this formula, so none was compared.", "r²SCAN puts the magnetic metals Cr, Fe and Co too low in energy beside many of their compounds, so one that has been made can seem unstable, most of all where that element is among its competing phases. In our tests, the formation energies of CoSb, Co₂P, Zr₂Co, HfCo₂, FeGe, FeSi and Cr₃Si lay about 0.1 to 0.2 eV per atom above measured ones, but those of Pt's alloys with Cr or Fe (CrPt₃, FePt, FePt₃ and Fe₃Pt) lay about as far below.", "r²SCAN can give a metal moments that are too large, or that the real one lacks, and can choose the wrong order."], "structure": {"cell": {"a": 8.165, "c": 7.647}, "sites": [["Ti", "6h", 0.5407, 0.0814, 0.25], ["Ti", "12k", 0.2016, 0.4032, 0.0597], ["Cr", "2a", 0, 0, 0], ["Cr", "6h", 0.8866, 0.7732, 0.25], ["Fe", "2c", "1/3", "2/3", 0.25]], "relaxed_in": "r²SCAN", "before_relaxation": {"source": "a guess, made by putting other elements into a known structure and scaling its cell", "space_group": "P6_3/mmc", "cell": {"a": 8.135, "c": 7.91}, "sites": [["Ti", "6h", 0.5402, 0.0804, 0.25], ["Ti", "12k", 0.2018, 0.4036, 0.0572], ["Cr", "2a", 0, 0, 0], ["Cr", "6h", 0.8872, 0.7744, 0.25], ["Fe", "2c", "1/3", "2/3", 0.25]]}}, "values": {"formation_energy_eV_per_atom": 0.052, "energy_above_hull_meV_per_atom": 85, "cohesive_energy_eV_per_atom": 4.29, "band_gap_eV": 0.0, "states_at_fermi_level_per_eV_per_atom": 1.02, "unenhanced_sommerfeld_coefficient_mJ_per_K2_per_mol_of_atoms": 2.42, "density_g_per_cm3": 5.22, "volume_Å3_per_atom": 15.77, "magnetic_order": "ferrimagnetic", "kind_of_order_is_decided_in_this_method": true, "net_moment_μB_per_formula_unit": 3.06, "dimensions_of_bonding": 3, "is_polar": false, "nearest_neighbours_Å": {"Ti–Fe": 2.36, "Cr–Cr": 2.5, "Ti–Cr": 2.68}, "neighbours": {"Ti1": "2 Cr at 2.70 Å, 1 Fe at 2.93 Å and 10 Ti (4 at 2.95, 4 at 2.99 and 2 at 3.09 Å)", "Ti2": "1 Fe at 2.36 Å, 4 Cr (1 at 2.68, 2 at 2.87 and 1 at 2.89 Å) and 9 Ti at 2.91 to 3.23 Å", "Cr1": "6 Cr at 2.50 Å and 6 Ti at 2.89 Å [icosahedron]", "Cr2": "4 Cr (2 at 2.50 and 2 at 2.78 Å) and 8 Ti (2 at 2.68, 2 at 2.70 and 4 at 2.87 Å) [icosahedron]", "Fe": "9 Ti (6 at 2.36 and 3 at 2.93 Å)"}, "lowest_mixture_of_other_formulas": [{"formula": "Ti", "share_of_atoms": 0.571}, {"formula": "Cr", "share_of_atoms": 0.286}, {"formula": "TiFe", "space_group": "Pm-3m", "share_of_atoms": 0.143, "formation_energy_eV_per_atom": -0.228, "structure_is_from": "the Materials Project"}], "energy_above_that_mixture_meV_per_atom": 85}, "notes_on_the_results": {"notes": ["The formation energy is relative to ω-Ti (lower in r²SCAN than its usual form), antiferromagnetic bcc Cr and ferromagnetic bcc Fe."]}, "run_times": {"relaxation_and_ground_state": ["The learned potential PET-OMat, first guess at the structure, which DFT may not use (28 atoms): 11 s on 4 vCPUs (AMD EPYC).", "r²SCAN single point (28 atoms, 3×3×3 k-mesh, spin-polarised): 2.4 min on 4 vCPUs (Intel Xeon).", "r²SCAN single point, 5 runs (28 atoms, 5×5×5 k-mesh, spin-polarised, light settings): 31 s to 9.1 min each on 16 vCPUs, summing to 18 min.", "r²SCAN single point (28 atoms, 5×5×5 k-mesh, spin-polarised, light settings): 12 min on 32 vCPUs (Intel Xeon).", "r²SCAN relaxation, 4 runs (28 atoms, 5×5×5 k-mesh): from 16 s (6 steps) to 8.2 min (spin-polarised, 12 steps) on 16 vCPUs, summing to 10 min.", "r²SCAN single point (28 atoms, 5×5×5 k-mesh, light settings): 20 s on 4 vCPUs (Intel Xeon).", "r²SCAN single point, 73 runs (spin-polarised): from 14 s to 31 min (both of those: 28 atoms, 5×5×5 k-mesh, light settings) on 16 vCPUs, summing to 3.1 h.", "r²SCAN single point, with its SCF unconverged (28 atoms, 5×5×5 k-mesh, spin-polarised, light settings): 8.4 min on 16 vCPUs (AMD EPYC).", "r²SCAN single point with band energies (28 atoms, 252 k-points, bands at 68 k-points, spin-polarised): 1.7 min on 16 vCPUs (Intel Xeon).", "Together these used 66 vCPU-hours."]}}